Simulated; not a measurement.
{"formula": "PbInIO6", "space_group": "P312", "property": "refractive index and optical absorption", "method": {"name": "r²SCAN with spin–orbit coupling, by independent particles, with the shift that would give HSE06's gap without the coupling, and without excitons, local fields or phonons", "program": "dft", "known_error": "In our tests it missed 15 measured gaps of compounds of Tl, Pb or Bi by 0.4 eV on average, mostly too low, and eight refractive indices were 4% too high."}, "notes": ["Each transition is smeared by 0.1 eV, which limits how well an onset is placed.", "In our tests on five halides of Tl or Pb, HSE06's gap with the coupling was 0.4 to 1.0 eV narrower than the measured one.", "The remaining notes are on the crystal's structure and ground state.", "The gap of an oxide of Zn, Cd, In or tetravalent Sn in r²SCAN is often half the real one.", "With spin–orbit coupling a gap in r²SCAN is usually too narrow, so it needn't be nearer the real one than the gap without."], "caution": "Some of these results are doubtful; see the notes after them.", "structure": {"cell": {"a": 5.431, "c": 5.272}, "sites": [["Pb", "1a", 0, 0, 0], ["In", "1d", "1/3", "2/3", 0.5], ["I", "1f", "2/3", "1/3", 0.5], ["O", "6l", 0.3918, 0.0369, 0.7055]], "relaxed_in": "r²SCAN", "starting_structure": "a calculated one from the Alexandria database"}, "values": {"refractive_index_at_long_wavelengths": 2.04, "electronic_permittivity": 4.18, "refractive_index_at_589_nm": 2.12, "refractive_index_at_589_nm_by_polarisation": {"across c": 2.12, "along c": 2.13}, "birefringence_at_long_wavelengths": 0.001, "birefringence_at_589_nm": 0.012, "abbe_number": 16, "onset_of_direct_absorption_at_1_per_μm_eV": 3.2, "onset_above_band_gap_eV": 0.25, "onset_of_direct_absorption_at_10_per_μm_eV": 3.64, "direct_absorption_at_589_nm_per_μm": 0, "efficiency_of_an_ideal_solar_cell_0.5_μm_thick_by_direct_absorption_percent": 2.6}, "ground_state": {"method": "r²SCAN", "program": "dft", "energy_above_hull_meV_per_atom": 0, "magnetic_order": "none"}, "notes_on_the_results": {"notes": ["Those differ slightly, which adds to the error of any difference between the runs, and can by itself fail a check.", "Every transition is moved up by 0.82 eV, which without the coupling would make the least direct gap 3.42 eV, as in HSE06. The coupling narrows r²SCAN's least direct gap by 0.28 eV, to 2.32 eV, which the shift makes 3.14 eV. It narrows r²SCAN's band gap by 0.11 eV, and the same change turns the 3.06 eV in HSE06 into 2.95 eV.", "Some polarisation reaches 1 per μm at 3.16 eV, and at 3.30 eV all of them do, a spread of 0.13 eV. By axis, it is first reached at 3.16 eV across c and 3.30 eV along c.", "Up to 10 eV, the mean ε₂, smoothed by 0.1 eV, has peaks of 2.4 at 4.1 eV, 3.3 at 5.4 eV and 3.6 at 7.9 eV.", "Sunlight (AM1.5G) offers 2.1 mA/cm² above the band gap of 2.95 eV, of which a film 500 nm thick on a mirror, with no reflection at its front, absorbs 1.1 by direct transitions. With only the radiative loss of a perfect absorber with that gap, a film's efficiency would be 2.6%.", "Without the coupling, by the same functional and shift, absorption would reach 1 per μm at 3.42 eV, which is 0.36 eV above its band gap of 3.06 eV; the index at 589 nm would be 2.09; the Abbe number would be 18.2; a film's efficiency would be 1.4%."]}, "run_times": {"this_property": ["r²SCAN single point (9 atoms, 81 k-points): 9 s on 4 vCPUs (Intel Xeon).", "HSE06 single point with band energies (9 atoms, 81 k-points, bands at 6 k-points): 19 s on 16 vCPUs (Intel Xeon).", "r²SCAN+SOC single point with band energies (9 atoms, 81 k-points, with a search for the band edges over many further k-points): 14 s on 16 vCPUs (Intel Xeon).", "r²SCAN+SOC single point with independent-particle optics (9 atoms, 5×5×5 k-mesh, 25×25×25 k-mesh for the optics, 138 bands): 14 min on 16 vCPUs (Intel Xeon).", "r²SCAN single point with independent-particle optics (9 atoms, 5×5×5 k-mesh, 25×25×25 k-mesh for the optics, 69 bands): 90 s on 16 vCPUs (Intel Xeon).", "r²SCAN single point with independent-particle optics (9 atoms, 150 k-points, 29 empty bands, k·p interpolation between the k-points): 6.0 min on 4 vCPUs (Intel Xeon Platinum 8375C).", "Together these used 4.7 vCPU-hours."]}}